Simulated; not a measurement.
{"formula": "Ag5SbS4", "space_group": "Cmc2_1", "property": "an insulator's quasiparticle gap, as photoemission measures it", "method": {"name": "G₀W₀, starting from the crystal as relaxed in r²SCAN", "program": "dft", "settings": {"start": "PBE"}, "as_run": ["G₀W₀ from PBE, by the DFT code, on the structure that r²SCAN relaxed in the DFT code, with the screening's full dependence on frequency and without spin–orbit coupling or phonons."], "by_quantity": ["band gap, least direct gap: G₀W₀ from PBE"], "in_general": "One step of many-body perturbation theory corrects a starting functional's band edges for screened exchange and correlation. Excitons, phonons and spin–orbit coupling, which usually lower absorption edges, are left out. Started from r²SCAN it averaged 0.1 eV above 24 simple solids' measured gaps, and started from HSE06 0.3, scattering by 0.2. Those tests extrapolated the basis, where this calculation takes the DFT code's correction for it, and their errors needn't hold where compact d or f levels form a band edge. The DFT code calculates the quasiparticle levels. Our own scripts extrapolate them in k-points, apply the DFT code's correction for the incomplete basis, interpolate the corrections onto the crystal's denser bands, and for heavy atoms may estimate spin–orbit coupling from its effect in r²SCAN.", "caveats": ["One step of GW depends on its start. From PBE it usually leaves gaps too narrow, most with shallow filled d levels, or where it more than doubles PBE's gap."]}, "notes": ["G₀W₀ from PBE, by the DFT code, on the structure that r²SCAN relaxed in the DFT code, with the screening's full dependence on frequency and without spin–orbit coupling or phonons."], "caution": "Some of these results are doubtful; see the notes after them.", "structure": {"cell": {"a": 7.79, "b": 12.387, "c": 8.811}, "sites": [["Ag", "4a", 0, 0.1426, 0], ["Ag", "8b", 0.1927, 0.0592, 0.3485], ["Ag", "8b", 0.1845, 0.3776, 0.161], ["Sb", "4a", 0, 0.3267, 0.5645], ["S", "4a", 0, 0.0254, 0.6522], ["S", "4a", 0, 0.4843, 0.9713], ["S", "8b", 0.2318, 0.2659, 0.3974]], "relaxed_in": "r²SCAN", "starting_structure": "a measured one from the Crystallography Open Database"}, "values": {"band_gap_by_G₀W₀_from_PBE_in_eV": 1.35, "least_direct_gap_by_G₀W₀_from_PBE_in_eV": 1.35, "excess_of_the_least_direct_gap_over_the_band_gap_by_G₀W₀_from_PBE_in_eV": 0}, "notes_on_the_results": {"notes": ["Band gap by G₀W₀: 1.35 eV, direct, at Γ.", "In PBE, G₀W₀'s two edge states lie 0.64 eV apart. With bare exact exchange in place of PBE's exchange and correlation they would lie 6.6 eV apart, so screening takes back 5.3 eV. The quasiparticles' weights Z are 0.73 at the top and 0.76 at the bottom.", "Convergence: 16 k-points, with the screening and the empty bands cut off at 100 eV, give an unconverged 1.04 eV between the final edge states. Extrapolating the mesh, from 8 and 16 points, changes that by +0.04 eV. The DFT code's own correction for the incomplete basis, taken from two further runs on that finer mesh, one without it and one with it and with the program's own choice of bands and screening cutoff, changes those states' separation by +0.27 eV. The numerical error is about ±0.25 eV, mostly from the basis. That error's share from the basis isn't measured for this crystal, but is taken as 40% of the correction, and at least 0.25 eV.", "The compact d levels of Ag converge very slowly with the basis in GW, so where they form a band edge, the gap rests on the DFT code's correction for that basis, and may be off by a few tenths of an eV. Spin–orbit coupling narrows r²SCAN's gap by 0.03 eV."], "on_the_method": {"caveats": ["The compact d levels of Ag converge very slowly with the basis in GW, so where they form a band edge, the gap rests on the DFT code's correction for that basis, and may be off by a few tenths of an eV.", "The numerical error is about ±0.25 eV, mostly from the basis. That error's share from the basis isn't measured for this crystal, but is taken as 40% of the correction, and at least 0.25 eV."], "uncertainty_of_the_calculation": {"band gap": "0.25 eV"}}}, "run_times": {"this_calculation": ["G₀W₀@PBE quasiparticle energies with their ground state, 2 runs (20 atoms, 1,099 bands, 100 eV screening cutoff): 7.0 min (8 k-points) and 16 min (16 k-points) on 16 vCPUs (AMD EPYC).", "G₀W₀@PBE quasiparticle energies without the basis correction, with their ground state (20 atoms, 16 k-points, 1,099 bands, 100 eV screening cutoff): 2.0 min on 16 vCPUs (Intel Xeon).", "G₀W₀@PBE quasiparticle energies with the basis correction, with their ground state (20 atoms, 16 k-points, 693 bands, 101 eV screening cutoff): 1.7 min on 16 vCPUs (Intel Xeon).", "r²SCAN single point with band energies, 2 runs (20 atoms, 36 k-points): 21 s (bands at 4 k-points) and 23 s (bands at 1 k-point) on 4 vCPUs (Intel Xeon).", "r²SCAN+SOC single point with band energies (20 atoms, 36 k-points, with a search for the band edges over many further k-points): 61 s on 16 vCPUs (AMD EPYC).", "Together these used 7.4 vCPU-hours."]}}